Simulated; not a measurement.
{"formula": "MnScWO6", "space_group": "P4_2nm", "property": "lattice thermal conductivity", "of": {"temperature_K": 300}, "method": {"name": "harmonic phonons by finite displacements in r²SCAN+U", "program": "Our DFT code for the forces and phonopy 4.13 for the interpolation, with our own scripts for the force constants and sums", "known_error": "In our tests of r²SCAN, 11 of 136 crystals with a measured structure had an imaginary mode, and in 7 crystals whose lowest mode was at 20i to 73i cm⁻¹, VASP's lay within 9 cm⁻¹ of it."}, "notes": ["Its magnetic state has less symmetry than its space group, as has any distortion that comes with it, which can split modes, and where it makes two kinds of one named point, the softer is listed.", "The values leave out spin–orbit coupling.", "The remaining notes are on the crystal's structure and ground state.", "In our tests on oxides, the gap in r²SCAN with a U missed measured ones by 0.5 eV on average, and was about as often too wide as too narrow.", "r²SCAN+U can choose the wrong magnetic order, or give one to a crystal that really has none."], "caution": "Some of these results are doubtful; see the notes after them.", "structure": {"cell": {"a": 4.743, "c": 9.043}, "sites": [["Mn", "2a", 0, 0, 0], ["Sc", "2a", 0, 0, 0.3311], ["W", "2a", 0, 0, 0.6645], ["O", "4c", 0.1841, 0.1841, 0.834], ["O", "4c", 0.1902, 0.1902, 0.5172], ["O", "4c", 0.2065, 0.2065, 0.1619]], "relaxed_in": "r²SCAN+U (U = 1.7 eV on Mn and 3 eV on W)", "starting_structure": "a calculated one from the Alexandria database"}, "values": {"conductivity_W_per_m_K": null}, "ground_state": {"method": "r²SCAN+U", "program": "our DFT code", "energy_above_hull_meV_per_atom": 34, "magnetic_order": "antiferromagnetic"}, "notes_on_the_results": {"notes": ["No conductivity was calculated, since the Boltzmann equation needs every phonon to be real.", "There are imaginary modes at 4 of the 8 wavevectors that were calculated. The lowest calculated mode is 129i cm⁻¹ at Z. It has 67% of its kinetic energy on O and 24% on W, and moves the atoms mostly perpendicular to c. O moves furthest. So the crystal would distort at 0 K, unless zero-point motion prevents it. Heat can make such a structure stable, which harmonic phonons can't show."]}, "run_times": {"this_property": ["Our DFT code, r²SCAN+U single point, 245 runs (spin-polarised): from 29 s (36 atoms, 64 k-points) to 3.1 min (72 atoms, 32 k-points) on 16 vCPUs (AMD EPYC), summing to 5.3 h.", "Our DFT code, PBEsol+U single point, 2 runs (36 atoms, 24 k-points, spin-polarised): 31 to 34 s each on 4 vCPUs (AMD EPYC).", "Our DFT code, PBEsol+U single point (36 atoms, 96 k-points, spin-polarised): 56 s on 16 vCPUs (AMD EPYC).", "Our DFT code, PBEsol+U search for the lowest filling of the orbitals (36 atoms, 12 k-points, spin-polarised, light settings): 30 s on 4 vCPUs (AMD EPYC).", "Our DFT code, PBEsol+U relaxation (36 atoms, 24 k-points, spin-polarised, 7 steps): 25 s on 16 vCPUs (AMD EPYC).", "Our DFT code, PBEsol+U single point with band energies, 2 runs (36 atoms, 96 k-points, spin-polarised): 78 s (bands at 30 k-points) and 1.7 min (bands at 70 k-points) on 16 vCPUs (AMD EPYC).", "Our DFT code, PBEsol+U DFPT permittivity and Born charges with their ground state (36 atoms, 60 k-points, further k-points of its own for the field's response, spin-polarised): 3.2 min on 16 vCPUs (AMD EPYC).", "phonopy, phonon spectrum and thermal properties from given force constants (18 atoms): 7 s on 4 vCPUs (AMD EPYC).", "phonopy, phonon density of states from given force constants (18 atoms): 3 s on 4 vCPUs (AMD EPYC).", "Together these used 87 vCPU-hours."]}}